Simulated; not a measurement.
{"formula": "Sr2LaAu6", "space_group": "P6/mmm", "property": "optical response and colour of a metal", "method": {"name": "r²SCAN", "program": "dft", "known_error": "In our tests on 21 metals, its reflectance near 633 nm missed the measured one by 4 percentage points in the median, but by 19 to 28 in copper, TiN and AuAl₂, and in an earlier test by 38 in VN."}, "notes": ["The spectrum is that of independent particles, without local fields or spin–orbit coupling. The free electrons' damping isn't calculated, but taken as 0.1 eV. The transitions between bands are smeared by 0.1 eV, and their lifetimes, which would smooth peaks and dips, are left out.", "A reflectance is a flat surface's at normal incidence, and the colour is that of its mirror reflection in daylight. They and ε are means over polarisations. The film is free-standing and has that mean ε, and the sunlight is AM1.5G. The sphere is far smaller than the wavelength, and a value for a range is a mean over photon energy. The dip is the lowest clear local minimum from 390 to 750 nm, and its place is only rough.", "r²SCAN puts the filled d bands of Au too high, so any transitions from them begin too low, in a true metal by some tenths of an eV. r²SCAN misplaces the f levels of La, so the transitions from or to them are unreliable.", "The lowest plasmon is taken as the first energy at which ε₁ rises through zero with an ε₂ under 2, or under 5 if that zero is sharp. The strongest peak of energy loss can lie far higher. Over 8 eV ε₁ often grazes zero, so the plasmon can be many eV wide, and another zero could have counted. Its energy hasn't been tested against measurement."], "values": {"unscreened_plasma_energy_of_free_electrons_eV": 4.32, "least_unscreened_plasma_energy_over_polarisations_eV": 3.23, "polarisation_of_plasmon_and_onset": "across c", "lowest_plasmon_eV": 8.1, "interband_onset_eV": null, "reflectance_percent": {"450 nm": 36, "550 nm": 48, "633 nm": 45, "650 nm": 45}, "permittivity_at_633_nm": {"ε1": -2.1, "ε2": 11}, "dip_in_reflectance": {"wavelength_nm": 420, "reflectance_percent": 29}, "interband_ε2": {"0.5 eV": 47, "0.75 eV": 22, "1 eV": 13, "1.25 eV": 13, "1.5 eV": 13, "2 eV": 11, "3 eV": 6.3, "5 eV": 5.3}, "plasmonic_quality_−ε1/ε2_at_633_nm": 0.2, "colour_CIELAB": {"L*": 74, "a*": -6, "b*": 13, "C*": 14}, "sunlight_absorbed_by_an_opaque_piece_percent": 44, "daylight_through_a_10_nm_film_percent": 43, "width_of_hyperbolic_range_eV": 0.0, "absorption_of_a_small_sphere_in_water_um2_per_um3": {"400 to 700 nm": 26, "700 to 1350 nm": 11}, "mean_interband_ε2_from_800_to_2500_nm": 18}, "structure": {"cell": {"a": 8.243, "c": 3.819}, "sites": [["Sr", "2c", "1/3", "2/3", 0], ["La", "1a", 0, 0, 0], ["Au", "6k", 0.3327, 0, 0.5]], "relaxed_in": "r²SCAN", "starting_structure": "a calculated one from the Alexandria database"}, "ground_state": {"method": "r²SCAN", "program": "dft", "energy_above_hull_meV_per_atom": 14, "magnetic_order": "none"}, "notes_on_the_results": {"notes": ["The free electrons' plasma energy is 4.32 eV (4.8 across c and 3.2 along c). The plasmon is given for light polarised across c, where the crystal conducts best. That polarisation's ε₁ first rises through zero at 2.85 eV, but with an ε₂ of 5.0 that is too damped to count as a plasmon. With such a loss a zero counts only if its width is under a fifth of its energy, and this one's width is 0.67 eV. The lowest zero that is sharp, or has little loss, is the plasmon at 8.10 eV.", "Up to 8 eV, the mean ε₂ of the transitions between bands has a local peak of 8.9 at 3.5 eV. For light polarised across c, the ε₂ of the transitions between bands is already over 1 at 0.3 eV, the lowest energy that is looked at, so no onset is given. A clear window, in which it stays under 1 just above the plasmon, is looked for only where the plasmon lies under 5 eV.", "At 633 nm, by axis, ε is −4.4 + 13i across c and 2.5 + 5.4i along c. Depending on the polarisation, it reflects 55% across c and 26% along c, a contrast of 29 points.", "Between 0.5 and 5 eV, a small sphere of it in water absorbs with its most prominent peak at 2.73 eV, where its cross-section for each volume is 39 μm² per μm³ and ε is −1.6 + 5.5i for the polarisation that absorbs most. By 5 eV that cross-section has risen further, to 81. The sphere's plasmon needs ε₁ near −3.5 and a small ε₂.", "From 3.60 eV to 4.96 eV, ε₁ is negative for one polarisation and positive for another, and that is the widest of several such stretches. But to count as hyperbolic it has to be larger in size than ε₂ in both, and no such range is 0.05 eV wide. Within that stretch it comes nearest at 4.24 eV, where ε is −1.7 + 7.4i across c and 2.3 + 7.1i along c."]}, "run_times": {"this_property": ["r²SCAN single point with independent-particle optics (9 atoms, 297 k-points, 160 bands, k·p interpolation between the k-points): 1.7 min on 4 vCPUs (AMD EPYC)."]}}